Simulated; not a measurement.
{"material": "Sb(0001) on SnO₂(101) (rutile structure)", "family": "metal films on oxides and halides", "design": {"metal": "Sb(0001)", "substrate": "SnO2(101)"}, "interface": "Sb(0001) on SnO₂(101) (rutile structure)", "metal_structure": "α-arsenic", "model": "A clean film on a clean face, at 0 K. It is strained to a common cell with at least six of its atoms to a layer, and never to a smaller one or a multiple of that, even where the two lattices match, so it usually meets the face at many different sites. The work of adhesion is the work to part them, or twice the metal's surface energy if that is less. The contact angle follows from it by the Young–Dupré equation.", "method": "r²SCAN+rVV10 with PAW at 450 eV, in the DFT code. The learned potential PET-MAD searched for the face's reconstruction and the film's placing, and DFT relaxed the lowest that it found, with the ceramic's lower half held and the film's outer layers rigid. There is no dipole correction. Each material's crystal and surface energy, and an insulator's band edges, were calculated once beforehand, and aren't among this design's timed runs.", "check_against_measurements": {"summary": "The work of adhesion was compared with published wetting, mostly read at second hand (Harding 1970, Ogino 1973, Li 1992, Gladkikh 2015, and others). Nearly all is of liquid drops, whose works were divided by 0.78, the median ratio of the liquids' measured tensions to the calculated surface energies. On 46 pairs, changes were 0.73 J/m² off, against 0.84 for predicting none, but changes of substrate alone were no better than predicting none, and Fe, Co and Ni on silica came out about 1 J/m² too low. So the least change is supported only for a change of metal. A single contact angle, fitted to all pairs, does better, at 0.60. Pairs that reacted in the laboratory were left out, though some are allowed here, such as Ti on MgO. The angle was not scored, and the height and the barrier are unchecked. Three pairs that were found later, on Y₂O₃ and BaTiO₃, were missed by 0.4 to 0.6 J/m², and leave those figures nearly as they are. Only 16 of the listed crystals were compared, so the rest are unchecked, as are films of Sb, Bi and compounds.", "properties": {"work of adhesion": {"bar": "missed, with an error in a change of 0.73 J/m² where at most 0.45 was allowed, and 73% of signs right where 80% were needed", "least_change_taken_as_resolved": "0.8 J/m²"}}, "failed": {"a work of adhesion's change between two substrates": "an error in a change of 0.68 J/m², against a bar of 0.45 and 0.60 for predicting no change"}}, "warnings": ["A barrier below about 1 eV may be no barrier at all, since r²SCAN's Fermi level stops near its own conduction edge, which lies up to 0.8 eV below HSE06's."], "caution": "Some of these results are doubtful; see the notes after them.", "work_of_adhesion_J_per_m2": 0.6, "work_to_part_J_per_m2": 0.64, "work_to_part_before_sides_relax_J_per_m2": 0.73, "work_to_part_by_PET_MAD_J_per_m2": 0.41, "given_back_as_sides_relax_J_per_m2": {"film": 0.02, "ceramic": 0.07}, "contact_angle_degrees": 0, "metal_surface_energy_J_per_m2": 0.3, "ceramic_surface_energy_mean_of_both_faces_J_per_m2": 1.94, "first_layer_above_highest_ceramic_atom_angstrom": 2.19, "first_layer_to_nearest_ceramic_atom": {"Sb–O": {"least_angstrom": 2.46, "mean_angstrom": 2.84, "film_atoms": 7, "film_atoms_near_the_least": 3, "near_means_within_angstrom": 0.35}, "Sb–Sn": {"least_angstrom": 3.13, "mean_angstrom": 3.29, "film_atoms": 7, "film_atoms_near_the_least": 6, "near_means_within_angstrom": 0.35}}, "in_the_top_angstrom_of_a_cell_of_the_bare_face": "2 O and 2 Sn", "area_angstrom2": 108.6, "film_principal_strains": [-0.0004, -0.0428], "angle_as_laid_between_film_shortest_in_plane_bond_and_face_shortest_repeat_degrees": 11.4, "k_mesh": [3, 3, 1], "electron_barrier_with_HSE06_edges_eV": -0.11, "ceramic_HSE06_gap_on_its_mesh_eV": 2.92, "barrier_range_over_the_middle_atoms_eV": 0.3, "barrier_definition": "The bulk's HSE06 conduction edge, lined up on the electrostatic potential at the slab's middle atoms, less the slab's r²SCAN+rVV10 Fermi level. The range is the span of those atoms' line-ups. That span is between single sites of a thin, relaxed slab, and isn't the mean's error. In 173 test designs the innermost atoms alone moved the mean by at most about 0.25 eV.", "bulk_HSE06_and_r2SCAN_edges_seconds_on_16_CPUs": 33, "crystals": ["Sb is indexed in R-3m, with a = 4.328 Å, c = 11.344 Å, as DFT relaxed it. It started from the Crystallography Open Database's entry 9009655, which PET-MAD relaxed first."], "structure_relaxed_by_PET_MAD": {"cell_angstrom": [[-5.723, 9.492, 0.0], [-5.723, -9.492, 0.0], [0.0, 0.0, 32.292]], "elements": ["O", "O", "O", "O", "O", "O", "O", "O", "Sn", "Sn", "Sn", "Sn", "Sn", "Sn", "Sn", "Sn", "O", "O", "O", "O", "O", "O", "O", "O", "O", "O", "O", "O", "O", "O", "O", "O", "Sn", "Sn", "Sn", "Sn", "Sn", "Sn", "Sn", "Sn", "O", "O", "O", "O", "O", "O", "O", "O", "O", "O", "O", "O", "O", "O", "O", "O", "Sn", "Sn", "Sn", "Sn", "Sn", "Sn", "Sn", "Sn", "O", "O", "O", "O", "O", "O", "O", "O", "O", "O", "O", "O", "O", "O", "O", "O", "Sn", "Sn", "Sn", "Sn", "Sn", "Sn", "Sn", "Sn", "O", "O", "O", "O", "O", "O", "O", "O", "Sb", "Sb", "Sb", "Sb", "Sb", "Sb", "Sb", "Sb", "Sb", "Sb", "Sb", "Sb", "Sb", "Sb", "Sb", "Sb", "Sb", "Sb", "Sb", "Sb", "Sb", "Sb", "Sb", "Sb", "Sb", "Sb", "Sb", "Sb", "Sb", "Sb", "Sb", "Sb", "Sb", "Sb", "Sb", "Sb", "Sb", "Sb", "Sb", "Sb", "Sb", "Sb"], "positions_angstrom": [[-10.462, -1.494, 5.5], [-4.739, 3.252, 5.5], [-4.739, -6.24, 5.5], [-4.739, -1.494, 5.5], [-7.601, -0.881, 5.5], [-7.601, -5.627, 5.5], [-7.601, 3.865, 5.5], [-1.878, -0.881, 5.5], [-6.362, -2.191, 6.372], [-6.362, -6.936, 6.372], [-6.362, 2.555, 6.372], [-6.362, 7.301, 6.372], [-3.501, 4.562, 6.372], [-3.501, -0.184, 6.372], [-9.223, -0.184, 6.372], [-3.501, -4.93, 6.372], [-8.072, -3.282, 7.063], [-2.35, 1.464, 7.063], [-8.072, 1.464, 7.063], [-2.35, -3.282, 7.063], [-5.211, 5.654, 7.063], [-5.211, 0.908, 7.063], [-5.211, -8.584, 7.063], [-5.211, -3.838, 7.063], [-6.555, -1.454, 8.25], [-6.555, -6.2, 8.25], [-6.555, 3.292, 8.25], [-6.555, 8.038, 8.25], [-9.416, -0.92, 8.251], [-3.694, 3.826, 8.251], [-3.694, -5.666, 8.251], [-3.694, -0.92, 8.251], [-8.227, -2.419, 8.975], [-2.504, 2.327, 8.975], [-8.227, 2.327, 8.975], [-2.504, -2.419, 8.975], [-5.366, 4.791, 8.975], [-5.366, 0.045, 8.975], [-11.088, 0.045, 8.975], [-5.366, -4.701, 8.975], [-7.017, -3.824, 9.797], [-1.295, 0.922, 9.797], [-7.017, 0.922, 9.797], [-7.017, 5.668, 9.797], [-4.156, 6.197, 9.797], [-4.156, 1.451, 9.797], [-9.879, 1.451, 9.797], [-4.156, -3.295, 9.797], [-5.458, 8.611, 10.852], [-5.469, 3.868, 10.86], [-5.458, -5.632, 10.86], [-5.466, -0.89, 10.86], [-8.329, -1.493, 10.86], [-2.601, 3.263, 10.849], [-8.326, 3.25, 10.86], [-2.604, -1.492, 10.856], [-10.018, -2.34, 11.641], [-4.286, 2.418, 11.621], [-4.29, -7.098, 11.653], [-4.292, -2.347, 11.64], [-7.138, -4.786, 11.643], [-1.418, -0.028, 11.626], [-7.157, -0.046, 11.642], [-7.162, 4.729, 11.626], [-5.96, -3.283, 12.428], [-5.964, -8.035, 12.434], [-5.926, 1.427, 12.399], [-5.955, 6.201, 12.418], [-8.82, -3.84, 12.388], [-3.1, 0.921, 12.37], [-8.799, 0.917, 12.442], [-3.108, -3.835, 12.412], [-10.15, -1.478, 13.578], [-4.439, 3.255, 13.59], [-4.422, -6.242, 13.578], [-4.429, -1.476, 13.602], [-7.273, -0.886, 13.606], [-7.316, -5.666, 13.576], [-7.278, 3.859, 13.543], [-1.579, -0.904, 13.532], [-6.153, -2.531, 14.299], [-6.16, -7.271, 14.315], [-6.182, 2.247, 14.21], [-6.166, 7.006, 14.271], [-3.302, 4.895, 14.238], [-3.283, 0.133, 14.204], [-8.999, 0.138, 14.311], [-3.275, -4.64, 14.27], [-7.784, -3.295, 15.186], [-2.083, 1.396, 15.186], [-7.731, 1.536, 15.208], [-2.061, -3.266, 15.157], [-4.925, 5.646, 15.18], [-4.903, 0.914, 15.192], [-10.622, 0.886, 15.211], [-4.909, -3.933, 15.177], [-5.365, -2.612, 17.397], [-8.578, -0.027, 17.446], [-9.377, -4.124, 17.45], [-10.22, -8.15, 17.421], [-11.82, 2.798, 17.426], [-12.595, -1.336, 17.355], [-7.814, 4.089, 17.337], [-6.912, -4.446, 18.997], [-10.231, -1.82, 18.965], [-11.124, -5.828, 18.982], [-6.17, -0.38, 19.039], [-13.394, 0.939, 18.939], [-8.591, 6.403, 18.843], [-9.398, 2.299, 18.912], [-3.803, -0.822, 21.5], [-7.073, 1.89, 21.5], [-7.891, -2.178, 21.5], [-8.708, -6.246, 21.5], [-10.343, 4.602, 21.5], [-11.161, 0.534, 21.5], [-11.978, -3.534, 21.5], [-5.438, -2.63, 23.011], [-8.708, 0.082, 23.011], [-9.526, -3.986, 23.011], [-10.343, -8.054, 23.011], [-11.978, 2.794, 23.011], [-12.796, -1.274, 23.011], [-7.891, 4.15, 23.011], [-7.073, -4.438, 25.282], [-10.344, -1.726, 25.282], [-11.161, -5.794, 25.282], [-6.256, -0.37, 25.282], [-13.614, 0.986, 25.282], [-8.708, 6.41, 25.282], [-9.526, 2.342, 25.282], [-3.803, -0.822, 26.792], [-7.073, 1.89, 26.792], [-7.891, -2.178, 26.792], [-8.708, -6.246, 26.792], [-10.343, 4.602, 26.792], [-11.161, 0.534, 26.792], [-11.978, -3.534, 26.792]]}, "structure_relaxed_by_DFT": {"cell_angstrom": [[-5.723, 9.492, 0.0], [-5.723, -9.492, 0.0], [0.0, 0.0, 32.292]], "elements": ["O", "O", "O", "O", "O", "O", "O", "O", "Sn", "Sn", "Sn", "Sn", "Sn", "Sn", "Sn", "Sn", "O", "O", "O", "O", "O", "O", "O", "O", "O", "O", "O", "O", "O", "O", "O", "O", "Sn", "Sn", "Sn", "Sn", "Sn", "Sn", "Sn", "Sn", "O", "O", "O", "O", "O", "O", "O", "O", "O", "O", "O", "O", "O", "O", "O", "O", "Sn", "Sn", "Sn", "Sn", "Sn", "Sn", "Sn", "Sn", "O", "O", "O", "O", "O", "O", "O", "O", "O", "O", "O", "O", "O", "O", "O", "O", "Sn", "Sn", "Sn", "Sn", "Sn", "Sn", "Sn", "Sn", "O", "O", "O", "O", "O", "O", "O", "O", "Sb", "Sb", "Sb", "Sb", "Sb", "Sb", "Sb", "Sb", "Sb", "Sb", "Sb", "Sb", "Sb", "Sb", "Sb", "Sb", "Sb", "Sb", "Sb", "Sb", "Sb", "Sb", "Sb", "Sb", "Sb", "Sb", "Sb", "Sb", "Sb", "Sb", "Sb", "Sb", "Sb", "Sb", "Sb", "Sb", "Sb", "Sb", "Sb", "Sb", "Sb", "Sb"], "positions_angstrom": [[-10.462, -1.494, 5.5], [-4.739, 3.252, 5.5], [-4.739, -6.24, 5.5], [-4.739, -1.494, 5.5], [-7.601, -0.881, 5.5], [-7.601, -5.627, 5.5], [-7.601, 3.865, 5.5], [-1.878, -0.881, 5.5], [-6.362, -2.191, 6.372], [-6.362, -6.936, 6.372], [-6.362, 2.555, 6.372], [-6.362, 7.301, 6.372], [-3.501, 4.562, 6.372], [-3.501, -0.184, 6.372], [-9.223, -0.184, 6.372], [-3.501, -4.93, 6.372], [-8.072, -3.282, 7.063], [-2.35, 1.464, 7.063], [-8.072, 1.464, 7.063], [-2.35, -3.282, 7.063], [-5.211, 5.654, 7.063], [-5.211, 0.908, 7.063], [-5.211, -8.584, 7.063], [-5.211, -3.838, 7.063], [-6.555, -1.454, 8.25], [-6.555, -6.2, 8.25], [-6.555, 3.292, 8.25], [-6.555, 8.038, 8.25], [-9.416, -0.92, 8.251], [-3.694, 3.826, 8.251], [-3.694, -5.666, 8.251], [-3.694, -0.92, 8.251], [-8.227, -2.419, 8.975], [-2.504, 2.327, 8.975], [-8.227, 2.327, 8.975], [-2.504, -2.419, 8.975], [-5.366, 4.791, 8.975], [-5.366, 0.045, 8.975], [-11.088, 0.045, 8.975], [-5.366, -4.701, 8.975], [-7.017, -3.824, 9.797], [-1.295, 0.922, 9.797], [-7.017, 0.922, 9.797], [-7.017, 5.668, 9.797], [-4.156, 6.197, 9.797], [-4.156, 1.451, 9.797], [-9.879, 1.451, 9.797], [-4.156, -3.295, 9.797], [-5.461, 8.594, 10.827], [-5.466, 3.855, 10.835], [-5.463, -5.645, 10.838], [-5.468, -0.908, 10.837], [-8.33, -1.484, 10.838], [-2.602, 3.275, 10.832], [-8.329, 3.264, 10.834], [-2.606, -1.482, 10.833], [-10.006, -2.339, 11.653], [-4.278, 2.421, 11.634], [-4.282, -7.095, 11.66], [-4.283, -2.352, 11.647], [-7.133, -4.789, 11.659], [-1.41, -0.034, 11.63], [-7.147, -0.05, 11.65], [-7.15, 4.72, 11.635], [-5.955, -3.297, 12.431], [-5.961, -8.04, 12.418], [-5.94, 1.442, 12.38], [-5.956, 6.202, 12.403], [-8.82, -3.841, 12.402], [-3.102, 0.917, 12.36], [-8.802, 0.916, 12.426], [-3.107, -3.848, 12.398], [-10.149, -1.466, 13.548], [-4.433, 3.264, 13.57], [-4.42, -6.245, 13.556], [-4.412, -1.499, 13.566], [-7.271, -0.898, 13.569], [-7.303, -5.672, 13.564], [-7.272, 3.843, 13.518], [-1.578, -0.91, 13.503], [-6.136, -2.513, 14.305], [-6.155, -7.27, 14.31], [-6.162, 2.24, 14.214], [-6.168, 7.016, 14.262], [-3.291, 4.881, 14.265], [-3.284, 0.115, 14.196], [-8.994, 0.125, 14.301], [-3.267, -4.659, 14.264], [-7.775, -3.276, 15.161], [-2.086, 1.402, 15.137], [-7.74, 1.531, 15.162], [-2.07, -3.266, 15.107], [-4.923, 5.687, 15.157], [-4.924, 0.856, 15.114], [-10.63, 0.871, 15.171], [-4.896, -3.94, 15.167], [-5.293, -2.558, 17.337], [-8.509, -0.032, 17.392], [-9.327, -4.155, 17.406], [-10.17, -8.061, 17.456], [-11.777, 2.84, 17.383], [-12.553, -1.263, 17.28], [-7.722, 4.094, 17.302], [-6.853, -4.388, 18.94], [-10.192, -1.83, 18.875], [-11.068, -5.805, 19.023], [-6.11, -0.353, 19.022], [-13.367, 0.987, 18.91], [-8.527, 6.424, 18.764], [-9.354, 2.294, 18.84], [-3.785, -0.803, 21.424], [-7.055, 1.909, 21.424], [-7.872, -2.159, 21.424], [-8.69, -6.227, 21.424], [-10.325, 4.62, 21.424], [-11.142, 0.553, 21.424], [-11.96, -3.515, 21.424], [-5.42, -2.611, 22.935], [-8.69, 0.101, 22.935], [-9.507, -3.967, 22.935], [-10.325, -8.035, 22.935], [-11.96, 2.813, 22.935], [-12.778, -1.255, 22.935], [-7.872, 4.168, 22.935], [-7.055, -4.419, 25.206], [-10.325, -1.707, 25.206], [-11.142, -5.775, 25.206], [-6.237, -0.351, 25.206], [-13.595, 1.005, 25.206], [-8.69, 6.428, 25.206], [-9.508, 2.361, 25.206], [-3.785, -0.803, 26.716], [-7.055, 1.909, 26.716], [-7.872, -2.159, 26.716], [-8.69, -6.227, 26.716], [-10.325, 4.62, 26.716], [-11.142, 0.553, 26.716], [-11.96, -3.515, 26.716]]}, "work_of_adhesion_is_capped": "The calculated work to part is larger than the metal's own work of cohesion, so the work of adhesion is the latter. The work to part is the interface's, and a margin of under about 0.1 J/m² doesn't settle which would break first.", "notes_on_the_results": {"known_limit": "The size of a negative barrier is unsure. Such a value says only that this method finds no barrier, with r²SCAN+rVV10's Fermi level above even HSE06's bulk conduction edge. Electrons can then enter the ceramic and bend its bands over 1 to 3 nm, so the value depends on the depth at which it's read, which here is the middle of a thin slab. On TiO₂ and titanates, and less so on NaTaO₃ and WO₃, a negative value may come more from the line-up than from bending, as it depends on which atoms place the edge. Which atoms place the edge correctly wasn't established."}, "run_times": ["search of a film's placings with PET-MAD (138 atoms): 155 s on 16 vCPUs (AMD EPYC).", "r²SCAN+rVV10 relaxation of a slab, 5 runs (42 to 138 atoms): 79 to 479 s each on 16 vCPUs (AMD EPYC, Intel Xeon).", "r²SCAN+rVV10 levels of a slab (138 atoms): 117 s on 16 vCPUs (AMD EPYC)."]}